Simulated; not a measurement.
{"formula": "BaNpMoO6", "space_group": "P312", "property": "band gap", "method": {"name": "HSE06, without phonons or spin–orbit coupling", "program": "dft", "known_error": "We have no test on such magnets, and in our tests on four magnetic dioxides of actinides HSE06 missed the measured gap by 0.3 eV on average."}, "notes": ["Whether the gap is direct is judged in the zone of the magnetic cell, which is twice as large as the crystal's primitive cell and folds its bands.", "Spin–orbit coupling, which is left out, splits a partly filled f shell, and may change this gap markedly.", "The remaining notes are on the crystal's structure and ground state.", "A partly filled 5f shell has several states in r²SCAN, and a calculation can end in one that is up to 0.1 eV per atom above the lowest, with another gap and another ranking of the magnetic orders.", "The ground state's moments on neptunium are the spins alone, without the orbital moments that spin–orbit coupling brings. The real moments on neptunium, and their order, may be quite different, or they may vanish.", "r²SCAN puts the filled 5f levels of neptunium too high and the empty ones too low, so the real gap may be much wider than r²SCAN's, as it was by 1.5 to 2 eV in our tests of three dioxides.", "r²SCAN can choose the wrong magnetic order, or give one to a crystal that really has none."], "caution": "The crystal's structure or ground state is in some doubt; see the notes after the results.", "values": {"band_gap_eV": 2.37, "gap_type": "indirect, but nearly direct", "least_direct_gap_eV": 2.4, "band_gap_with_spin_orbit_eV": null}, "structure": {"cell": {"a": 5.632, "c": 5.504}, "sites": [["Ba", "1a", 0, 0, 0], ["Np", "1d", "1/3", "2/3", 0.5], ["Mo", "1f", "2/3", "1/3", 0.5], ["O", "6l", 0.4012, 0.0361, 0.3016]], "relaxed_in": "r²SCAN", "starting_structure": "a calculated one from the Alexandria database"}, "ground_state": {"method": "r²SCAN", "program": "dft", "energy_above_hull_meV_per_atom": 189, "band_gap_eV": 0.94, "band_gap_with_spin_orbit_eV": 0.75, "magnetic_order": "antiferromagnetic", "kind_of_order_is_decided_in_this_method": false}, "notes_on_the_results": {"notes": ["HSE06 with spin–orbit coupling isn't set up here for magnets. The change that the coupling makes in r²SCAN would leave a gap of 2.18 eV, but what it does to this partly filled shell there needn't hold in HSE06.", "The remaining notes are on the crystal's structure and ground state.", "The crystal's relaxation began in space group C2 with 9 atoms in the primitive cell, and ended within 0.03 Å of the higher symmetry of space group P312.", "Against the structure on which the magnetic orders were first compared, the lowest one's relaxation strains the crystal by up to 2.3% and shifts atoms by up to 0.08 Å.", "Its orders lie further apart than couplings of spins could put them, mostly by their fillings of the 5f orbitals, so the order is in doubt."]}, "run_times": {"this_property": ["HSE06 single point with band energies, 2 runs (18 atoms, 24 k-points, bands at 7 k-points, spin-polarised): 7.3 to 29 min each on 16 vCPUs (Intel Xeon).", "PBEsol+U single point, 2 runs (18 atoms, 8 k-points, spin-polarised): 29 s to 5.2 min each on 4 vCPUs (Intel Xeon).", "PBEsol+U search for the lowest filling of the orbitals (18 atoms, 8 k-points, spin-polarised, light settings): 3.2 min on 4 vCPUs (Intel Xeon).", "Together these used 10 vCPU-hours."]}}